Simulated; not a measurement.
{"formula": "SrZr4(AsO4)6", "space_group": "R-3", "property": "point defect", "of": {"defect": "Al on Zr's site", "site": ["Zr", "6c", 0, 0, 0.1469]}, "method": {"name": "HSE06 supercell at one k-point, with the atoms held where r²SCAN left them after a search in PBEsol, and corrected for its size", "program": "VASP 6.6.1, with our DFT code for the band gap and the permittivities, and pydefect 0.10.1 for the correction", "known_error": "Only two deep acceptors' levels were checked, which were 0.06 and 0.13 eV deeper than measured; it binds localised holes less deeply than our study in r²SCAN, by up to 2 eV in the widest gaps."}, "notes": ["This Al has no valence electron left to give once the defect's charge is −1, so at +1 the further holes are on the host's atoms. Only the nearest neighbours are listed, so longer bonds may be left out.", "The remaining notes are on the crystal's structure and ground state.", "The gap in r²SCAN is typically 20 to 30% too narrow, by our tests."], "caution": "Some of these results are doubtful; see the notes after them.", "structure": {"cell": {"a": 8.992, "c": 24.056}, "sites": [["Sr", "3a", 0, 0, 0], ["Zr", "6c", 0, 0, 0.1469], ["Zr", "6c", 0, 0, 0.3561], ["As", "18f", 0.0073, 0.287, 0.7477], ["O", "18f", 0.0131, 0.1811, 0.0862], ["O", "18f", 0.0019, 0.8111, 0.192], ["O", "18f", 0.0727, 0.2191, 0.4016], ["O", "18f", 0.0805, 0.216, 0.696]], "relaxed_in": "r²SCAN", "starting_structure": "a calculated one from the Materials Project"}, "values": {"host_band_gap_eV": 6.4, "stable_charges": [1, 0, -1], "further_charges_may_be_stable": true, "transition_levels": [{"charges": "+1/0", "above_valence_band_eV": 0.76, "below_conduction_band_eV": 5.65}, {"charges": "0/-1", "above_valence_band_eV": 0.99, "below_conduction_band_eV": 5.42}]}, "ground_state": {"method": "r²SCAN", "program": "our DFT code", "energy_above_hull_meV_per_atom": 0, "magnetic_order": "none"}, "notes_on_the_results": {"notes": ["Charges from +1 to −1 were calculated, in a supercell of 105 atoms whose images lie 9.6 Å apart. There, at one mean-value k-point, away from Γ, VASP relaxed ten defect structures with PBEsol, and then, with r²SCAN, the best at each charge that the defect held. A relaxation stops, often at its first step in the second functional, once it is predicted to gain under 4 meV more in the first or 8 meV in the second, and that gain is counted. One that runs out of steps may have up to 50 meV left. The size correction (after Kumagai and Oba) uses a static permittivity of 9.4 to 12.5 by axis. Of two sites it is on the one that is lowest at a charge of −1, by 0.18 eV in PBEsol. Its other charges were started only there, and on another site its levels may differ.", "VASP then ran HSE06 on three of the defect's structures and on the perfect cell, with the atoms held. Those are the states that were stable in r²SCAN or might become so, and the hybrid hasn't tested any other charge. The valence-band top is the perfect cell's highest level, moved by r²SCAN's step from its k-point to the true top, and the gap of 6.4 eV is HSE06's by our DFT code.", "As the Fermi level rises through the gap, the defect's charge goes from +1 to 0, then −1. (+1/0) lies 0.76 eV above the valence-band top and 5.65 eV below the conduction-band bottom. (0/−1) lies 0.99 eV above the valence-band top and 5.42 eV below the conduction-band bottom.", "Counting from the valence-band top, the study from r²SCAN's energies, in the same gap, has (0/−1) at 1.79 eV. That study's energy at a charge of 0 isn't plain r²SCAN's, whose self-interaction tends to spread a carrier. The trapped hole's energy is taken from its orbital, as calculated in the same structure without that carrier.", "At a charge of −1, it has 6 O at 1.88 to 2.00 Å, where Zr had 6 O at 2.02 to 2.15 Å. At a charge of 0, with one unpaired electron and 78% of the atoms' spin on one O, it has 6 O at 1.84 to 2.16 Å, where Zr had 6 O at 2.02 to 2.15 Å. At a charge of +1, it has 6 O at 1.82 to 2.12 Å, where Zr had 6 O at 2.02 to 2.15 Å, and lies 0.4 Å off the site, and 2 O atoms have moved 0.7 to 0.8 Å off their sites, and two O have formed a bond of 1.53 Å.", "At a charge of +1, HSE06 leaves a force of 1.0 eV/Å, net of any in the perfect cell, on an atom, so that state might gain up to some tenths of an eV by relaxing. With self-interaction taken out, the study in r²SCAN traps a hole 1.79 eV from the valence-band top, at a charge of 0. Methods can differ by half an eV or more on such a carrier, even on one structure.", "No starting structure put a second hole into the first one's distortion, so a state with two may lie lower than any here, which would deepen its level or add one.", "The charge 0 is stable by only 0.11 eV, which is within this method's error, so it may not be stable at all. In the study in r²SCAN, the last hole at a charge of +1 is bound hardly more deeply, if at all, than one that traps itself in the perfect crystal, which gains 1.08 eV with its self-interaction avoided. So it may belong or pass to the host, and that charge may not be stable. HSE06 often makes so wide a gap too narrow, by a few tenths of an eV or, in the widest, by over 2 eV, so levels may lie further from one edge or both than is given, and one just inside the true gap may be missed."]}, "run_times": {"this_property": ["Our DFT code, r²SCAN single point (35 atoms, 16 k-points): 10 s on 4 vCPUs (AMD EPYC).", "Our DFT code, HSE06 single point with band energies (35 atoms, 16 k-points, bands at 2 k-points): 2.6 min on 16 vCPUs (AMD EPYC).", "Our DFT code, r²SCAN single point with band energies (35 atoms, 50 k-points, bands at 4 k-points): 12 s on 16 vCPUs (AMD EPYC).", "Our DFT code, r²SCAN DFPT Γ-point phonons, permittivity and Born charges with their ground state (35 atoms, 16 k-points, further k-points of its own for the field's response): 83 s on 16 vCPUs (AMD EPYC).", "pydefect, finite-size charge corrections, 19 runs: 2 to 6 s each on 4 vCPUs, summing to 64 s.", "Its runs, timed or not, include those on the perfect crystal, and the semilocal search for the defect's structures."]}}